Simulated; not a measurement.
{"formula": "RbBa2PuO6", "space_group": "P2_1/c", "property": "band gap", "method": {"name": "HSE06, without phonons or spin–orbit coupling", "program": "dft", "known_error": "We have no test on such magnets, and in our tests on four magnetic dioxides of actinides HSE06 missed the measured gap by 0.3 eV on average."}, "notes": ["The least direct gap is taken within one spin.", "HSE06's band edges were sought on its k-mesh, at points where the ground state's bands lie at or near their edges, and where its own levels pointed to a narrower gap. So a place that symmetry doesn't fix is usually taken from those bands, and is only rough.", "Spin–orbit coupling, which is left out, splits a partly filled f shell, and may change this gap markedly.", "Coordinates of k are in the reciprocal axes of the conventional cell.", "The remaining notes are on the crystal's structure and ground state.", "A partly filled 5f shell has several states in r²SCAN, and a calculation can end in one that is up to 0.1 eV per atom above the lowest, with another gap and another ranking of the magnetic orders.", "r²SCAN puts the filled 5f levels of plutonium too high and the empty ones too low, so the real gap may be much wider than r²SCAN's, as it was by 1.5 to 2 eV in our tests of three dioxides.", "r²SCAN can choose the wrong magnetic order, or give one to a crystal that really has none."], "caution": "The crystal's structure or ground state is in some doubt; see the notes after the results.", "values": {"band_gap_eV": 3.42, "gap_type": "between opposite spins", "valence_top_at": "Γ", "conduction_bottom_at": "zone-boundary point k = (0.5, 0, 0)", "least_direct_gap_eV": 3.44, "least_direct_gap_at": "near k = (0, 0.41, 0)", "band_gap_with_spin_orbit_eV": null}, "structure": {"cell": {"a": 6.255, "b": 6.626, "c": 10.819, "beta": 124.26}, "sites": [["Rb", "2a", 0, 0, 0], ["Ba", "4e", 0.2255, 0.0466, 0.7404], ["Pu", "2d", 0.5, 0, 0.5], ["O", "4e", 0.2016, 0.1609, 0.4637], ["O", "4e", 0.2582, 0.74, 0.91], ["O", "4e", 0.416, 0.0788, 0.2982]], "relaxed_in": "r²SCAN", "starting_structure": "a calculated one from the Alexandria database"}, "ground_state": {"method": "r²SCAN", "program": "dft", "energy_above_hull_meV_per_atom": 0, "band_gap_eV": 2.2, "band_gap_with_spin_orbit_eV": 1.59, "magnetic_order": "ferromagnetic", "kind_of_order_is_decided_in_this_method": false}, "notes_on_the_results": {"notes": ["The valence top is in the minority spin, and the conduction bottom in the other.", "HSE06 with spin–orbit coupling isn't set up here for magnets. The change that the coupling makes in r²SCAN would leave a gap of 2.80 eV, but what it does to this partly filled shell there needn't hold in HSE06.", "The remaining notes are on the crystal's structure and ground state.", "The ground state's moments on plutonium are the spins alone, without the orbital moments that spin–orbit coupling brings. The real moments on plutonium, and their order, may be quite different, or they may vanish.", "The magnetic order is undecided, since the lowest states are too close to rank with confidence.", "The gap depends on the order: in r²SCAN and on the same k-points, another state, with opposed spins and no net moment, has a gap that is 0.06 eV wider."]}, "run_times": {"this_property": ["HSE06 single point with band energies, 2 runs (20 atoms, 24 k-points, bands at 6 k-points, spin-polarised): 8.2 to 10 min each on 16 vCPUs.", "PBEsol+U single point, 2 runs (20 atoms, 8 k-points, spin-polarised): 37 to 44 s each on 4 vCPUs (Intel Xeon).", "PBEsol+U search for the lowest filling of the orbitals (20 atoms, 8 k-points, spin-polarised, light settings): 2.7 min on 4 vCPUs (Intel Xeon).", "Together these used 5.1 vCPU-hours."]}}